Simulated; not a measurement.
{"step": "HCO* → CH* + O*", "face": "HfN(100)", "about": "Part of a network of reactions for the thermal atomic layer deposition of HfN on itself. The slab was cut from the crystal at rev-vdW-DF2's lattice (a = 4.529 Å), and is 6.9 Å thick, with its lowest 50% of atoms held and Hf and N outermost. In rev-vdW-DF2 it had the lowest surface energy of 6 endings with the film's own formula, of 6 low-index faces that aren't polar, each in its smallest cell. In rev-vdW-DF2's tests of this slab with Cl, CO and an adatom, a finer k-mesh than the energies' moved an energy of adsorption by up to 0.02 eV (1.1%), a wider cell (where the site was the same) by 0.01 eV (0.6%), and more held layers by 0.07 eV (3.0%), where the percentages are of those energies' mean size. Its low work function can bring the program's warning of density in the vacuum, but 7.5 Å more vacuum moved the energies of NH₃, NH₂ and Br by at most 0.001 eV (0.1% of their binding). Vibrations are taken on a rigid slab, so by the reduced mass the stretch of a bond to one of its N, other than H's, can be a quarter or more too low.", "method": "Plane-wave PAW DFT in our DFT code. rev-vdW-DF2 made the structures and vibrations, from starts that learned potentials proposed, and r²SCAN+rVV10, optB88-vdW and RPBE are single points on those structures. optB88-vdW is close kin to rev-vdW-DF2, so their agreement shows little, and RPBE has no dispersion, so it binds large fragments too weakly. A star marks what is adsorbed. Each fragment is alone in its cell on a clean face, where a film that grows is crowded and rough. Energies are electronic, with no zero-point energy unless they say so. The slab is Hf40N40, with its lowest 40 atoms held, in a cell of 1.03 nm² by 22.5 Å, with a dipole correction. Its k-mesh is 2×2 shifted for structures and 3×3 for energies, which are extrapolated from a Gaussian smearing of 0.2 eV. Each energy had a search for lower electronic states. rev-vdW-DF2's also tested for a magnet, and the other methods have spin only where it found one. Wavenumbers are with the slab held still, so by the reduced mass the stretch of a bond to one of its atoms is too low, by up to about half where that atom is much the lighter. Reactants and products are each at their lowest found, and apart, from runs that aren't among those timed here. Atoms count as bonded within 1.22 times the sum of their covalent radii plus 0.1 Å, and hollows of different stacking aren't told apart.", "search": "The learned potential PET-MAD began 18 scans and 40 guesses with the bonds half made, and refined the lowest, which it also tried at 24 other places. Another learned potential climbed from 32 copies of the lowest tops. DFT tried 4 of the lowest paths, and a lower one may exist. Moves between sites and conformers are taken to be faster than the step. One calculator jumped between all these structures, which is the likely cause of any warning on its trajectory's energy.", "known_errors": ["Against 15 barriers of small molecules on Ru, Rh, Ir and NiAl, derived from measurements (three are those of functionals that match molecular beams, one of them RPBE), the mean absolute error was 0.41 eV (46% of the mean size) in rev-vdW-DF2, 0.50 (55%) in r²SCAN+rVV10, 0.35 (39%) in optB88-vdW and 0.16 (18%) in RPBE. On average rev-vdW-DF2 put the 7 from the gas 0.56 eV (77%) too low, the 5 splittings on the surface 0.29 eV (31%) too low and the 3 recombinations 0.28 eV (22%) too high. In rev-vdW-DF2, 29 differences between them of over 0.2 eV (0.87 on average) were 58% off, and 86% had the right sign. So rev-vdW-DF2 missed our pass mark (0.2 eV and 25%, with differences under 50% off and 85% right in sign). RPBE met it. Trends between faces are barely tested. No measured case had a halogen, a precursor or a large ligand, or was on Mo or a silicide.", "A random 162 steps were searched again on PET-MAD alone, about three times as hard and from another seed. In rev-vdW-DF2 its top was over 0.1 eV lower (about 14% of a typical barrier) in 24, and that much higher in 11. Only 10 of the lower ones were converged saddles that lead to the products, and those were at most 0.5 eV lower.", "As a test of the program alone, VASP made r²SCAN+rVV10 single points on the same structures for 1099 steps of smaller fragments without spin. Its barriers differed from our DFT code's by a mean 0.004 eV (0.6% of their mean size), and by at most 0.03."], "outcome": "The top is a saddle that was converged on DFT's forces, with a negative curvature along its mode. DFT relaxations from its two sides gave the structures before and after it. Those could stop at 0.05 eV/Å, so either may be a shelf and no true minimum.", "top_above_the_reactants_eV": {"rev-vdW-DF2": 1.3, "r²SCAN+rVV10": 1.31, "optB88-vdW": 1.35, "RPBE": 1.39, "range": "0.09 eV, 7% of their mean size (0.05 eV without RPBE)"}, "reaction_energy_eV": {"rev-vdW-DF2": 0.03, "r²SCAN+rVV10": -0.22, "optB88-vdW": -0.02, "RPBE": -0.04, "range": "0.25 eV, of values near zero (0.25 eV without RPBE)", "signs": "too near zero to tell"}, "rates": {"about": "By transition-state theory, at kT/h over the highest in free energy of the top and the two sides, with no tunnelling, diffusion or count of equivalent paths. Where two fragments meet, a constant is per site, and is to be multiplied by both coverages. The adsorbate's atoms vibrate harmonically on a rigid slab, with imaginary modes and those under 50 cm⁻¹ raised to that, which understates the entropy of what is loosely bound.", "°C": [200, 300, 400], "forward": {"rev-vdW-DF2_zero_point_change_to_the_top_eV": -0.02, "rev-vdW-DF2_prefactor_over_the_top_at_300_°C_per_s": "4.0e+12", "log10_rate_constant_per_s": {"rev-vdW-DF2": [-1.1, 1.3, 3.0], "r²SCAN+rVV10": [-1.2, 1.2, 2.9], "optB88-vdW": [-1.6, 0.9, 2.6], "RPBE": [-2.1, 0.5, 2.3], "range": [1.0, 0.8, 0.7], "range_without_RPBE": [0.5, 0.4, 0.4]}}, "backward": {"rev-vdW-DF2_zero_point_change_to_the_top_eV": 0.02, "rev-vdW-DF2_prefactor_over_the_top_at_300_°C_per_s": "2.6e+12", "log10_rate_constant_per_s": {"rev-vdW-DF2": [-1.3, 1.1, 2.8], "r²SCAN+rVV10": [-4.1, -1.2, 0.8], "optB88-vdW": [-2.3, 0.2, 2.1], "RPBE": [-3.1, -0.4, 1.5], "range": [2.8, 2.3, 2.0], "range_without_RPBE": [2.8, 2.3, 2.0]}}}, "in_rev-vdW-DF2": {"apart": {"HCO*": "C to 1 Hf; O to 1 Hf", "CH*": "C to 2 Hf and 1 N", "O*": "O to 1 Hf"}, "along_the_path": {"before": {"eV_against_the_top_on_the_structures_mesh": -0.77, "parting_C1–O3_Å": 1.39, "bonded": "C to 2 Hf and 1 N; O to 1 Hf"}, "top": {"eV_against_the_top_on_the_structures_mesh": 0.0, "parting_C1–O3_Å": 1.98, "bonded": "C to 3 Hf and 1 N; O to 1 Hf"}, "after": {"eV_against_the_top_on_the_structures_mesh": -1.24, "parting_C1–O3_Å": 3.22, "bonded": "C to 3 Hf and 1 N; O to 1 Hf"}}, "at_the_top": {"bonds_to_the_slab_Å": {"C1–N(s)": [1.44], "C1–Hf(s)": [2.22, 2.56, 2.85], "O3–Hf(s)": [1.88]}, "own_bonds_Å": {"C1–H2": 1.1}, "bader_charge_e": -1.0, "bader_charges_e": {"C1": -0.04, "H2": 0.03, "O3": -1.0}, "work_function_eV": {"clean": 2.87, "with_it": 3.48}, "d_band_centre_of_the_bonded_atoms_when_clean_eV": 1.44, "largest_move_of_a_slab_atom_Å": 0.39, "wavenumbers_cm-1": "400i 162 259 465 656 713 870 1089 2944", "structure_Å": "C1 0.00 0.00 1.28; H2 0.16 -0.68 2.12; O3 -1.80 0.26 2.05; Hf(s) -2.28 0.52 0.24; Hf(s) 0.84 1.57 -0.06; Hf(s) 1.90 -1.58 -0.14; N(s) -0.24 -0.62 0.00"}}, "run_times": ["a search for a fragment's poses with the learned potential PET-MAD (83 atoms): 163 s on 16 vCPUs (Intel Xeon).", "a search for a step's saddles with the learned potential PET-MAD (83 atoms): 449 s on 16 vCPUs (AMD EPYC).", "rev-vdW-DF2 search for a saddle and its ends in our DFT code, with the learned potential PET-MAD choosing the steps, 2 runs (83 atoms): 417 to 2,394 s each on 16 vCPUs (AMD EPYC, Intel Xeon).", "rev-vdW-DF2 relaxation of a slab in our DFT code (80 atoms): 41 s on 16 vCPUs (AMD EPYC).", "rev-vdW-DF2 single point on a slab in our DFT code, with a search for lower electronic states, 3 runs (80 to 83 atoms): 29 to 457 s each on 16 vCPUs (AMD EPYC).", "r²SCAN+rVV10 single point on a slab in our DFT code, with a search for lower electronic states, 2 runs (80 to 83 atoms): 339 to 399 s each on 16 vCPUs (Intel Xeon).", "optB88-vdW single point on a slab in our DFT code, with a search for lower electronic states, 2 runs (80 to 83 atoms): 164 to 226 s each on 16 vCPUs (Intel Xeon).", "RPBE single point on a slab in our DFT code, with a search for lower electronic states, 2 runs (80 to 83 atoms): 51 to 108 s each on 16 vCPUs (AMD EPYC, Intel Xeon).", "searches for saddles and their ends with a learned potential, and not DFT (83 atoms): 18 s on one shared H100.", "rev-vdW-DF2 force constants of an adsorbate by finite differences in our DFT code (83 atoms): 514 s on 16 vCPUs (Intel Xeon)."]}